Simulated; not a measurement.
{"formula": "BaTe3S6", "space_group": "Cmc2_1", "property": "phonon spectrum", "method": {"name": "harmonic phonons by finite displacements in r²SCAN+rVV10", "program": "Our DFT code for the forces and phonopy 4.13 for the interpolation, with our own scripts for the force constants and sums", "known_error": "In our tests of r²SCAN, 11 of 136 crystals with a measured structure had an imaginary mode, and in 7 crystals whose lowest mode was at 20i to 73i cm⁻¹, VASP's lay within 9 cm⁻¹ of it."}, "notes": ["The force constants are from frozen waves at 6 distinct wavevectors, on a superlattice that is at least 14 Å across.", "The LO–TO splitting is from Born charges and ε∞ found by perturbation theory in our DFT code with r²SCAN.", "The optical frequencies at Γ are without the shift of the longitudinal modes.", "The zone's boundary is listed only where a wave doubles the cell.", "The dispersion's lines are in the reciprocal axes of the conventional cell, and run from Γ up to the wave that doubles the primitive cell. A point with * is interpolated, which is least sure for the lowest branches, and can make a real mode imaginary. At ζ = 0 the longitudinal modes have their shift for that direction. A mode with * that lies below the lowest calculated one may be the interpolation's own error.", "A negative frequency is an imaginary one.", "Wavevectors q are in the reciprocal axes of the conventional cell. After ≡ comes the shortest equivalent one.", "The values leave out spin–orbit coupling.", "The remaining notes are on the crystal's structure and ground state.", "Without spin–orbit coupling, a narrow gap in r²SCAN+rVV10 of a compound of Sb, Te, Hg or Tl can be too wide as well as too narrow.", "With spin–orbit coupling a gap in r²SCAN+rVV10 is usually too narrow, so it needn't be nearer the real one than the gap without."], "caution": "Some of these results are doubtful; see the notes after them.", "values": {"has_imaginary_modes": true, "most_imaginary_frequency_cm-1": -27, "most_imaginary_at": "q = (1/2, 1/2, 0)", "highest_frequency_cm-1": 363, "optical_frequencies_at_gamma_cm-1": [-2, 27, 35, 51, 53, 59, 60, 63, 66, 68, 68, 74, 82, 86, 89, 93, 96, 101, 105, 106, 108, 112, 117, 134, 136, 137, 137, 148, 149, 151, 151, 168, 174, 176, 179, 180, 188, 208, 211, 212, 216, 221, 225, 228, 230, 232, 235, 264, 268, 283, 285, 295, 297, 347, 350, 351, 359], "highest_longitudinal_frequency_at_gamma_cm-1": 363, "frequencies_at_zone_boundary_cm-1": {"q = (1/2, 1/2, 0)": [-27, 19, 28, 34, 38, 41, 50, 51, 58, 63, 64, 68, 69, 71, 74, 80, 82, 83, 84, 90, 93, 96, 106, 109, 117, 119, 132, 134, 141, 146, 148, 151, 158, 168, 174, 182, 183, 191, 193, 202, 204, 208, 214, 215, 224, 226, 232, 233, 237, 258, 259, 272, 282, 282, 294, 296, 348, 352, 356, 358], "q = (1, 0, 0) ≡ (0, 1, 0)": [-19, 22, 29, 37, 38, 40, 47, 55, 56, 60, 63, 64, 73, 74, 80, 84, 87, 87, 88, 94, 96, 102, 105, 110, 113, 123, 132, 137, 138, 141, 142, 149, 152, 160, 170, 172, 172, 180, 185, 187, 206, 210, 210, 212, 222, 228, 231, 237, 237, 241, 265, 273, 282, 286, 296, 299, 344, 350, 359, 360], "q = (0, 0, 1/2)": [-11, -11, 31, 31, 48, 48, 51, 51, 55, 55, 57, 57, 70, 70, 83, 83, 87, 87, 93, 93, 100, 100, 111, 111, 112, 112, 136, 136, 140, 140, 145, 145, 159, 159, 165, 165, 179, 179, 191, 191, 207, 207, 215, 215, 230, 230, 231, 231, 245, 245, 264, 264, 284, 284, 296, 296, 349, 349, 357, 357], "q = (1, 0, 1/2) ≡ (0, 1, 1/2)": [11, 11, 31, 31, 44, 44, 53, 53, 60, 60, 62, 62, 72, 72, 76, 76, 86, 86, 93, 93, 102, 102, 113, 113, 114, 114, 138, 138, 141, 141, 145, 145, 160, 160, 169, 169, 178, 178, 193, 193, 207, 207, 210, 210, 229, 229, 231, 231, 241, 241, 266, 266, 284, 284, 295, 295, 348, 348, 356, 356], "q = (1/2, 1/2, 1/2)": [14, 14, 37, 37, 47, 47, 49, 49, 57, 57, 64, 64, 68, 68, 78, 78, 81, 81, 89, 89, 98, 98, 108, 108, 112, 112, 135, 135, 143, 143, 150, 150, 161, 161, 182, 182, 187, 187, 193, 193, 203, 203, 215, 215, 226, 226, 232, 232, 234, 234, 265, 265, 283, 283, 294, 294, 350, 350, 355, 355]}, "dispersion_cm-1": {"(ζ, 0, 0)": {"ζ = 0": [-2, 0, 0, 0, 27, 35, 51, 53, 59, 60, 63, 66, 68, 69, 74, 85, 86, 89, 93, 101, 103, 105, 106, 108, 113, 117, 134, 137, 137, 148, 149, 151, 151, 156, 174, 176, 179, 179, 188, 207, 211, 211, 216, 217, 221, 225, 230, 232, 235, 262, 264, 280, 283, 285, 295, 297, 350, 351, 352, 359], "ζ = 5/12*": [-25, 12, 26, 34, 36, 39, 46, 52, 58, 59, 65, 66, 67, 71, 77, 80, 83, 83, 88, 90, 93, 100, 107, 109, 115, 121, 133, 133, 142, 144, 146, 154, 155, 168, 173, 178, 184, 193, 193, 204, 204, 208, 214, 218, 224, 225, 229, 235, 237, 258, 259, 277, 282, 283, 294, 295, 349, 352, 354, 358], "ζ = 1/2*": [-25, 17, 29, 35, 36, 40, 48, 52, 59, 60, 63, 67, 68, 71, 77, 80, 80, 84, 87, 88, 92, 99, 107, 109, 116, 121, 132, 133, 141, 146, 148, 152, 157, 167, 175, 180, 184, 191, 194, 203, 204, 208, 214, 216, 224, 226, 231, 236, 237, 255, 258, 276, 282, 282, 294, 295, 348, 352, 355, 357], "ζ = 1": [-19, 22, 29, 37, 38, 40, 47, 55, 56, 60, 63, 64, 73, 74, 80, 84, 87, 87, 88, 94, 96, 102, 105, 110, 113, 123, 132, 137, 138, 141, 142, 149, 152, 160, 170, 172, 172, 180, 185, 187, 206, 210, 210, 212, 222, 228, 231, 237, 237, 241, 265, 273, 282, 286, 296, 299, 344, 350, 359, 360]}, "(0, ζ, 0)": {"ζ = 0": [-2, 0, 0, 0, 27, 35, 51, 54, 59, 60, 63, 68, 68, 68, 74, 82, 86, 89, 96, 97, 101, 106, 108, 108, 112, 119, 134, 136, 137, 137, 149, 149, 151, 151, 168, 174, 176, 180, 185, 188, 208, 211, 211, 216, 225, 228, 230, 232, 235, 240, 264, 268, 283, 286, 295, 301, 347, 350, 359, 359], "ζ = 1/2*": [-28, 18, 24, 29, 36, 40, 49, 52, 54, 60, 62, 65, 72, 72, 78, 81, 86, 91, 92, 94, 100, 102, 105, 111, 113, 120, 133, 134, 138, 139, 146, 150, 152, 156, 170, 171, 174, 182, 184, 189, 207, 210, 211, 214, 223, 227, 232, 235, 236, 240, 264, 271, 283, 286, 296, 300, 346, 351, 358, 361], "ζ = 1": [-19, 22, 29, 37, 38, 40, 47, 55, 56, 60, 63, 64, 73, 74, 80, 84, 87, 87, 88, 94, 96, 102, 105, 110, 113, 123, 132, 137, 138, 141, 142, 149, 152, 160, 170, 172, 172, 180, 185, 187, 206, 210, 210, 212, 222, 228, 231, 237, 237, 241, 265, 273, 282, 286, 296, 299, 344, 350, 359, 360]}, "(0, 0, ζ)": {"ζ = 0": [-2, 0, 0, 0, 27, 35, 51, 53, 60, 62, 63, 66, 68, 69, 78, 82, 86, 89, 93, 96, 101, 105, 106, 110, 112, 117, 134, 136, 137, 138, 148, 149, 151, 155, 168, 174, 176, 179, 180, 197, 208, 211, 216, 220, 221, 225, 228, 230, 232, 264, 266, 268, 285, 285, 296, 297, 347, 350, 351, 363], "ζ = 1/4*": [-8, 11, 19, 26, 36, 39, 49, 50, 60, 60, 61, 63, 68, 73, 77, 82, 88, 90, 92, 97, 100, 102, 106, 111, 112, 115, 134, 137, 137, 140, 147, 148, 153, 159, 166, 170, 173, 181, 185, 195, 208, 210, 215, 218, 227, 229, 229, 230, 233, 260, 264, 266, 284, 284, 296, 297, 347, 350, 352, 361], "ζ = 11/24*": [-11, -10, 30, 31, 47, 48, 49, 52, 55, 56, 57, 58, 70, 71, 82, 84, 86, 88, 92, 95, 99, 100, 110, 111, 112, 113, 135, 136, 139, 140, 145, 146, 157, 160, 164, 166, 178, 180, 190, 192, 207, 207, 214, 215, 230, 230, 230, 231, 242, 248, 264, 265, 284, 284, 296, 297, 349, 349, 356, 358], "ζ = 1/2": [-11, -11, 31, 31, 48, 48, 51, 51, 55, 55, 57, 57, 70, 70, 83, 83, 87, 87, 93, 93, 100, 100, 111, 111, 112, 112, 136, 136, 140, 140, 145, 145, 159, 159, 165, 165, 179, 179, 191, 191, 207, 207, 215, 215, 230, 230, 231, 231, 245, 245, 264, 264, 284, 284, 296, 296, 349, 349, 357, 357]}}, "density_of_states": {"bin_width_cm-1": 20, "percent_of_modes": [2, 4, 8, 10, 9, 8, 5, 7, 6, 5, 7, 9, 2, 3, 7, 0, 0, 6, 0], "percent_imaginary": 1.0}, "mean_frequency_cm-1": null, "zero_point_energy_meV_per_atom": null, "vibrational_entropy_J_per_K_mol_atoms": null, "isochoric_heat_capacity_J_per_K_mol_atoms": null}, "structure": {"cell": {"a": 10.382, "b": 14.896, "c": 7.028}, "sites": [["Ba", "4a", 0, 0.2302, 0], ["Te", "4a", 0, 0.0494, 0.3922], ["Te", "8b", 0.1697, 0.4245, 0.6706], ["S", "4a", 0, 0.3191, 0.5324], ["S", "4a", 0, 0.4393, 0.9511], ["S", "8b", 0.1717, 0.0639, 0.85], ["S", "8b", 0.2163, 0.1906, 0.3269]], "relaxed_in": "r²SCAN+rVV10", "starting_structure": "a calculated one from the Alexandria database"}, "ground_state": {"method": "r²SCAN+rVV10", "program": "our DFT code", "energy_above_hull_meV_per_atom": 67, "magnetic_order": "none"}, "notes_on_the_results": {"notes": ["There are imaginary modes at 4 of the 6 wavevectors that were calculated. The lowest calculated mode is 27i cm⁻¹ at q = (1/2, 1/2, 0). It has 49% of its kinetic energy on Te, 31% on S and 20% on Ba. S moves furthest. So the crystal would distort at 0 K, unless zero-point motion prevents it. Heat can make such a structure stable, which harmonic phonons can't show.", "The sums over the modes don't count as values, since they need every mode to be real. With every imaginary mode, which is 1.0% of all, taken as a real one of the same size, the sums over the zone give a mean frequency of 157 cm⁻¹, a zero-point energy of 29.2 meV per atom, and at 298 K an entropy of 38.4 and a heat capacity of 23.4 J/(K·mol of atoms). The lowest gap in the spectrum runs from 123 to 131 cm⁻¹."]}, "run_times": {"this_property": ["Our DFT code, r²SCAN+rVV10 single point, 146 runs: from 19 s (20 atoms, 128 k-points) to 3.5 min (40 atoms, 64 k-points) on 16 vCPUs, summing to 3.9 h.", "Our DFT code, r²SCAN DFPT permittivity and Born charges with their ground state (20 atoms, 54 k-points, further k-points of its own for the field's response): 80 s on 16 vCPUs (AMD EPYC).", "phonopy, phonon spectrum and thermal properties from given force constants (20 atoms): 4 s on 4 vCPUs (AMD EPYC).", "phonopy, phonon density of states from given force constants (20 atoms): 2 s on 4 vCPUs (AMD EPYC).", "phonopy, phonon dispersion from given force constants (20 atoms): 2 s on 4 vCPUs (AMD EPYC).", "Together these used 63 vCPU-hours."]}}